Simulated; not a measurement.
{"formula": "Y2Pa2Se7", "space_group": "Imm2", "property": "refractive index and optical absorption", "method": {"name": "r²SCAN by independent particles, moved to HSE06's gap, without excitons, local fields, phonons or spin–orbit coupling", "program": "dft", "known_error": "We have no test on magnets, and in our tests on 54 other crystals with direct gaps over 1.2 eV, it missed the refractive index measured below the gap by 3% on average."}, "notes": ["In a magnet one shift for all transitions is crude, and those within an ion's own shell, which colour many such crystals, are missing. With Pa, spin–orbit coupling could lower the edge by anything from almost nothing to about 1.2 eV, and no value from this spectrum is corrected for that. If p, d or f levels of Pa form a band edge, spin–orbit coupling mixes them, which can brighten a weak or forbidden transition, though not one that parity forbids, and can shrink the spread between polarisations. r²SCAN misplaces the f levels of Pa, so the transitions from or to them are unreliable.", "Spin–orbit coupling, which is left out, splits a partly filled f shell, and may change the gap and this spectrum markedly.", "The onsets share the error of HSE06's gap. We have no test on such magnets, and in our tests on four magnetic dioxides of actinides HSE06 missed the measured gap by 0.3 eV on average.", "The remaining notes are on the crystal's structure and ground state.", "Few compounds of Pa have been made, so a missing competing phase is likelier than usual.", "A partly filled 5f shell has several states in r²SCAN, and a calculation can end in one that is up to 0.1 eV per atom above the lowest, with another gap and another ranking of the magnetic orders.", "r²SCAN puts the filled 5f levels of protactinium too high and the empty ones too low, so the real gap may be much wider than r²SCAN's.", "The ground state's band edges weren't searched for again with spin–orbit coupling, so its gap with that may be too wide. The ground state's two gaps alone don't show whether spin–orbit coupling has inverted the bands.", "r²SCAN can choose the wrong magnetic order, or give one to a crystal that really has none."], "caution": "The crystal's structure or ground state is in some doubt; see the notes after the results.", "values": {"refractive_index_at_long_wavelengths": 4.17, "electronic_permittivity": 17.4, "refractive_index_at_589_nm": 3.43, "refractive_index_at_589_nm_by_polarisation": {"along a": 3.15, "along b": 3.52, "along c": 3.61}, "birefringence_at_long_wavelengths": 1.693, "birefringence_at_589_nm": 0.464, "abbe_number": null, "onset_of_direct_absorption_at_1_per_μm_eV": 0.48, "onset_above_band_gap_eV": 0.02, "onset_of_direct_absorption_at_10_per_μm_eV": 0.55, "direct_absorption_at_589_nm_per_μm": 19, "efficiency_of_an_ideal_solar_cell_0.5_μm_thick_by_direct_absorption_percent": 12.8}, "structure": {"cell": {"a": 4.052, "b": 14.731, "c": 9.052}, "sites": [["Y", "2a", 0, 0, 0], ["Y", "2b", 0, 0.5, 0.0371], ["Pa", "4d", 0, 0.2394, 0.2352], ["Se", "2a", 0, 0, 0.3129], ["Se", "4d", 0, 0.1107, 0.7221], ["Se", "4d", 0, 0.317, 0.937], ["Se", "4d", 0, 0.3597, 0.5432]], "relaxed_in": "r²SCAN", "starting_structure": "a calculated one from the Alexandria database"}, "ground_state": {"method": "r²SCAN", "program": "dft", "energy_above_hull_meV_per_atom": 37, "magnetic_order": "antiferromagnetic"}, "notes_on_the_results": {"notes": ["Every transition is moved up by 0.20 eV, which makes the least direct gap 0.46 eV, as in HSE06. That is also its band gap.", "The transition across r²SCAN's least direct gap is weak: its Kane energy 2|p|²/m is 0.03 eV, as a mean over polarisations (0.00 along a, 0.00 along b and 0.10 along c). The first transition at that point whose mean Kane energy is 1 eV or more lies 2.65 eV higher. But absorption is strong just above that gap, so the transition across the least direct gap doesn't describe the edge.", "Some polarisation reaches 1 per μm at 0.46 eV, and at 0.59 eV all of them do, a spread of 0.12 eV. By axis, it is first reached at 0.47 eV along a, 0.59 eV along b and 0.46 eV along c.", "Up to 7 eV, the mean ε₂, smoothed by 0.1 eV, has peaks of 17 at 0.6 eV and 11 at 5.7 eV.", "Light of 589 nm lies above the direct gap, so the index there is the real part of a complex one, which we haven't tested and which can change fast with the wavelength. The mean index doesn't rise from 656 nm to 486, where it is 3.47 and 3.25, so it has no Abbe number.", "Sunlight (AM1.5G) offers 66.8 mA/cm² above the band gap of 0.46 eV, of which a film 500 nm thick on a mirror, with no reflection at its front, absorbs 66.7. With only the radiative loss of a perfect absorber with that gap, a film's efficiency would be 12.8%.", "The remaining notes are on the crystal's structure and ground state.", "The ground state's moments on protactinium are the spins alone, without the orbital moments that spin–orbit coupling brings. The real moments on protactinium, and their order, may be quite different, or they may vanish."]}, "run_times": {"this_property": ["HSE06 single point with band energies, 3 runs (22 atoms, 20 k-points, spin-polarised): from 17 min (bands at 7 k-points) to 30 min (bands at 10 k-points) on 32 vCPUs (Intel Xeon), summing to 71 min.", "PBEsol+U single point, 2 runs (22 atoms, 6 k-points, spin-polarised): 35 to 73 s each on 4 vCPUs (Intel Xeon).", "PBEsol+U search for the lowest filling of the orbitals (22 atoms, 6 k-points, spin-polarised, light settings): 6.1 min on 4 vCPUs (Intel Xeon).", "r²SCAN single point with independent-particle optics, 2 runs (22 atoms, 200 k-points, spin-polarised): 8.9 min (1 k-point for the optics, 96 empty bands) and 2.6 h (167 empty bands, k·p interpolation between the k-points) on 16 vCPUs (Intel Xeon).", "Together these used 83 vCPU-hours."]}}